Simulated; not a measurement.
{"formula": "Hf7AuC5", "space_group": "Cmcm", "property": "Mössbauer parameters", "of": {"nucleus": "197Au"}, "method": {"name": "r²SCAN", "program": "dft", "known_error": "Those of linear gold(I) were 11 to 38% too small, and those of square-planar gold(III) up to 1.9 mm/s off, most of all where the measured one is near zero."}, "notes": ["Spin–orbit coupling is left out, which can move the gradients at and beside Hf and Au. In our tests it moved some heavy elements' by next to nothing, and Bi's in Bi₂Se₃ by over half.", "The line was fitted to shifts from −1.47 to +2.45 mm/s, so one outside that range may be further off."], "values": {"sites": {"Au": {"isomer_shift_mm_per_s": null, "quadrupole_splitting_mm_per_s": 3.78, "Vzz_1e21_V_per_m2": 33.4, "asymmetry": 0.64, "Vzz_axis": "along a"}}}, "structure": {"cell": {"a": 3.322, "b": 11.094, "c": 20.333}, "sites": [["Hf", "4c", 0, 0.4899, 0.25], ["Hf", "8f", 0, 0.0888, 0.6003], ["Hf", "8f", 0, 0.173, 0.1632], ["Hf", "8f", 0, 0.3636, 0.5329], ["Au", "4c", 0, 0.7985, 0.25], ["C", "4a", 0, 0, 0], ["C", "8f", 0, 0.274, 0.0697], ["C", "8f", 0, 0.4543, 0.6384]], "relaxed_in": "r²SCAN", "starting_structure": "a guess, made by putting other elements into another crystal's structure, and relaxing or resizing it with learned potentials"}, "ground_state": {"method": "r²SCAN", "program": "dft", "energy_above_hull_meV_per_atom": 0, "magnetic_order": "none"}, "notes_on_the_results": {"notes": ["The parameters are for atoms at rest. Velocities are for the γ ray of 77.3 keV. The splitting has the sign of eQVzz, for the ground level's tabulated quadrupole moment Q of +547 mb (Stone, IAEA, INDC(NDS)-0833, 2021).", "At Au the isomer shift comes out as +7.51 mm/s.", "By Löwdin's projections in the DFT code, Au's d orbitals hold 9.41 electrons, and dxy + dx²−y² − (dxz + dyz)/2 − dz² is −0.02, with z along the axis of Vzz. These counts move charge from anions to cations, so they compare only between sites with like neighbours, and to about 0.03 electron. A positive imbalance makes Vzz more positive, but uneven p orbitals, which aren't counted, often outweigh it.", "The isomer shift is against a source in Pt, from the density at the nucleus by a straight line that is fitted to the measured shifts of 12 sites. It misses those by nearly a fifth of their range, so the shift isn't given as a value."]}, "run_times": {"this_property": ["r²SCAN single point with electric field gradients (26 atoms, 320 k-points): 5.9 min on 4 vCPUs (Intel Xeon).", "r²SCAN single point with electric field gradients on a coarser k-mesh as a check (26 atoms, 150 k-points): 2.8 min on 4 vCPUs (Intel Xeon).", "r²SCAN single point (26 atoms, 300 k-points): 90 s on 16 vCPUs (Intel Xeon).", "Together these used 59 vCPU-minutes."]}}